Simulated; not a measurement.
{"formula": "PdZnInGa", "space_group": "I4mm", "property": "relaxed structure and formation energy", "method": {"name": "r²SCAN", "program": "dft", "known_error": "On alloys and other crystals with few anions or none in our tests, it missed measured formation enthalpies by 0.05 eV per atom and volumes by 1.5% on average. Its competing phases and elements may have used any of our builds. Put on one zero, their energies agreed within 0.13 meV per atom in nine of ten, but about one magnetic run in fifty ended in another state."}, "notes": ["A learned potential took the relaxation's first steps, and DFT finished it. No distortion of lower symmetry was looked for, except any that an order of spins or orbitals brings, so the crystal may be unstable against one.", "The hull is built from a list of measured and predicted phases of these elements, in the same method. Most of those were relaxed by a learned potential and then loosely by DFT, which in a few left the potential's cell as it was.", "In our tests the cohesive energies of 22 transition metals missed by 0.4 eV per atom on average, and a compound carries its elements' errors in proportion.", "The states at the Fermi level are averaged over about 0.1 eV.", "Our list of phases has no other structure of this formula, so none was compared."], "structure": {"cell": {"a": 3.086, "c": 15.169}, "sites": [["Pd", "2a", 0, 0, 0], ["Zn", "2a", 0, 0, 0.3995], ["In", "2a", 0, 0, 0.7712], ["Ga", "2a", 0, 0, 0.593]], "relaxed_in": "r²SCAN", "before_relaxation": {"source": "a calculated one from the Alexandria database", "space_group": "Cm", "cell": {"a": 4.391, "b": 4.381, "c": 8.055, "beta": 104.89}, "sites": [["Pd", "2a", 0, 0, 0], ["Zn", "2a", 0.4039, 0, 0.7987], ["In", "2a", 0.7794, 0, 0.5381], ["Ga", "2a", 0.5872, 0, 0.1869]]}}, "values": {"formation_energy_eV_per_atom": -0.267, "energy_above_hull_meV_per_atom": 109, "cohesive_energy_eV_per_atom": 2.97, "band_gap_eV": 0.0, "states_at_fermi_level_per_eV_per_atom": 0.37, "unenhanced_sommerfeld_coefficient_mJ_per_K2_per_mol_of_atoms": 0.86, "density_g_per_cm3": 8.19, "volume_Å3_per_atom": 18.05, "magnetic_order": "none", "dimensions_of_bonding": 3, "is_polar": true, "nearest_neighbours_Å": {"Pd–Ga": 2.6, "Pd–Zn": 2.66, "In–Ga": 2.7}, "neighbours": {"Pd": "4 Ga at 2.60 Å and 4 Zn at 2.66 Å", "Zn": "4 Pd at 2.66 Å, 4 In at 2.92 Å, 1 Ga at 2.94 Å and 4 Zn at 3.09 Å", "In": "1 Ga at 2.70 Å, 4 Zn at 2.92 Å and 4 In at 3.09 Å", "Ga": "4 Pd at 2.60 Å, 1 In at 2.70 Å, 1 Zn at 2.94 Å and 4 Ga at 3.09 Å"}, "shortest_distances_of_other_pairs_Å": {"Pd–Pd": 3.09, "Pd–In": 3.47}, "lowest_mixture_of_other_formulas": [{"formula": "Pd3In7", "space_group": "Im-3m", "share_of_atoms": 0.357, "formation_energy_eV_per_atom": -0.458, "structure_is_from": "the Materials Project"}, {"formula": "Pd3Ga7", "space_group": "Im-3m", "share_of_atoms": 0.325, "formation_energy_eV_per_atom": -0.418, "structure_is_from": "the Materials Project"}, {"formula": "Pd2Zn11", "space_group": "I-43m", "share_of_atoms": 0.295, "formation_energy_eV_per_atom": -0.261, "structure_is_by_analogy": true}, {"formula": "Ga", "share_of_atoms": 0.023}], "energy_above_that_mixture_meV_per_atom": 109}, "notes_on_the_results": {"notes": ["The crystal's relaxation began in space group Cm with 4 atoms in the primitive cell, and ended within 0.03 Å of the higher symmetry of space group I4mm.", "The formation energy is relative to fcc Pd (ferromagnetic in r²SCAN, unlike the real metal; the moments lower that metal by about 10 meV per Pd atom), hcp Zn, tetragonal In and α-Ga.", "No lower state came from starting with parallel or opposed spins."]}, "run_times": {"relaxation_and_ground_state": ["The learned potential PET-MAD, first guess at the structure, which DFT may not use (4 atoms): 13 s on 4 vCPUs (AMD EPYC).", "r²SCAN single point, 8 runs: from 12 s (4 atoms, 432 k-points, spin-polarised, light settings) to 37 s (8 atoms, 256 k-points, spin-polarised, light settings) on 4 vCPUs, summing to 2.8 min.", "r²SCAN single point (8 atoms, 256 k-points, spin-polarised, light settings): 14 s on 16 vCPUs (Intel Xeon).", "r²SCAN relaxation, 2 runs (4 atoms): 18 s (576 k-points, 6 steps) and 92 s (3,150 k-points, 8 steps) on 16 vCPUs (Intel Xeon).", "r²SCAN single point with band energies (4 atoms, 676 k-points, bands at 848 k-points): 17 s on 16 vCPUs (Intel Xeon).", "Together these used 50 vCPU-minutes."]}}